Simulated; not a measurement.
{"formula": "YSnF7", "space_group": "P2_1", "property": "surface energy and band edges", "of": {"face": "(1 0 -1)", "termination": "F, with 2 F (out of SnF2) at 0.26 Å, Sn (out of SnF2) at 1.25 Å and F at 2.31 Å beneath it as cut"}, "method": {"name": "r²SCAN on a slab", "program": "dft"}, "notes": ["The cut isn't flat, but goes round some atoms.", "The cut breaks 11.8 Y–F (2.29 to 2.38 Å) bonds per nm², for the two new faces together.", "The slab is bare and stoichiometric. A learned potential (PET-OMat) chose its cut and starting positions, from which r²SCAN relaxed it, with its middle held.", "The values leave out spin–orbit coupling.", "The remaining notes are on the crystal's structure and ground state.", "A real form can lie above another if it is made at high pressure or temperature. DFT can also misrank two forms, as r²SCAN puts rutile above anatase, and hcp Co above bcc.", "The gap of a halide in r²SCAN is typically 25 to 35% too narrow, by our tests."], "caution": "Some of these results are doubtful; see the notes after them.", "values": {"surface_energy_J_per_m2": null, "ionisation_energy_eV": null, "electron_affinity_eV": null}, "structure": {"cell": {"a": 5.962, "b": 5.681, "c": 8.134, "beta": 102.74}, "sites": [["Y", "2a", 0.1563, 0, 0.1884], ["Sn", "2a", 0.3123, -0.0084, 0.7258], ["F", "2a", 0.0553, 0.2149, 0.706], ["F", "2a", 0.0384, 0.2972, 0.0192], ["F", "2a", 0.1074, 0.7143, 0.708], ["F", "2a", 0.2666, 0.9982, 0.4797], ["F", "2a", 0.3691, 0.991, 0.973], ["F", "2a", 0.4546, 0.7439, 0.2591], ["F", "2a", 0.4339, 0.2673, 0.2674]], "relaxed_in": "r²SCAN", "starting_structure": "a measured one from the Crystallography Open Database", "slab": {"atoms": 54, "thickness_A": 15.8, "surface_cell": {"a": 5.68, "b": 8.96, "gamma": 90.0}}}, "ground_state": {"method": "r²SCAN", "program": "dft", "energy_above_hull_meV_per_atom": 8, "magnetic_order": "none"}, "notes_on_the_results": {"notes": ["More than 3.5 Å below the face, neighbouring atoms move 0.5 Å against each other as the slab relaxes, so it may no longer be a piece of this crystal. So its figures are unreliable, and none is given as a value.", "The remaining notes are on the crystal's structure and ground state.", "The crystal lies 8 meV per atom above another structure of this formula, one from the Materials Project in space group P2_1/c."], "on_the_method": {"known_error": "None applies, since it gives no value."}}, "run_times": {"this_property": ["The learned potential PET-OMat, first guess at the structure, which DFT may not use (18 atoms): 14 s on 4 vCPUs (AMD EPYC).", "The learned potential PET-OMat, screening and relaxations of candidate slabs, 3 runs (at most 128 atoms): from 4.3 min (1 face) to 21 min (12 faces) on 16 vCPUs (AMD EPYC), summing to 32 min.", "r²SCAN relaxation in a fixed cell, 6 runs (cell with vacuum): from 15 s (54 atoms, 9 k-points, 5 steps) to 42 s (54 atoms, 6 k-points, 11 steps) on 16 vCPUs (AMD EPYC), summing to 2.4 min.", "r²SCAN single point, 6 runs (cell with vacuum): from 17 s (36 atoms, 12 k-points) to 23 s (54 atoms, 12 k-points) on 16 vCPUs, summing to 2.0 min.", "r²SCAN single point, 5 runs: from 18 s (18 atoms, 60 k-points) to 33 s (36 atoms, 6 k-points, cell with vacuum) on 4 vCPUs (AMD EPYC), summing to 2.0 min.", "r²SCAN single point with band energies, 3 runs (54 atoms, cell with vacuum): from 44 s to 50 s (both of those: 12 k-points, bands at 22 k-points) on 16 vCPUs (AMD EPYC), summing to 2.3 min.", "r²SCAN single point with band energies, 2 runs (18 atoms, bands at 1 k-point): 11 s (24 k-points) and 13 s (30 k-points) on 4 vCPUs (AMD EPYC).", "HSE06 single point (18 atoms, 24 k-points): 16 s on 16 vCPUs (AMD EPYC).", "HSE06 single point, 2 runs (36 atoms, cell with vacuum): 49 s (9 k-points) and 55 s (6 k-points) on 16 vCPUs (AMD EPYC).", "Together these used 11 vCPU-hours.", "These runs were for 3 cuts of its faces together."]}}